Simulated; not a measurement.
{"formula": "Nb9O21(PO4)", "space_group": "I-4", "property": "spin–orbit splittings at the band edges", "method": {"name": "r²SCAN with spin–orbit coupling", "program": "dft", "known_error": "In our tests on 11 semiconductors with no atom heavier than tellurium, r²SCAN's split-off energies were typically 5% under the measured ones (in Carrier and Wei, arXiv:cond-mat/0403409), while its gaps are usually too narrow, and its spin splittings have had only one test against measurement (Sakano et al., arXiv:1205.3005)."}, "notes": ["The bands, and so the gap, were made self-consistent with spin–orbit coupling, with no atom moved.", "Coordinates of k are in the reciprocal axes of the conventional cell.", "The remaining notes are on the crystal's structure and ground state.", "The gap in r²SCAN is typically 20 to 30% too narrow, by our tests."], "values": {"r²SCAN_gap_without_the_coupling_eV": 2.7, "r²SCAN_gap_with_the_coupling_eV": 2.7, "valence_top_at": "zone-boundary point k = (0.5, 0.5, 0.5)", "conduction_bottom_at": "zone-boundary point k = (0.5, 0.5, 0)", "valence_spin_splitting_meV": 3, "conduction_spin_splitting_meV": 0, "conduction_spin_splitting_coefficient_α_eV_Å": "under 0.05"}, "structure": {"cell": {"a": 15.671, "c": 3.823}, "sites": [["Nb", "2a", 0, 0, 0], ["Nb", "8g", 0.1093, 0.2181, -0.0068], ["Nb", "8g", 0.1131, 0.6709, -0.0036], ["P", "2c", 0, 0.5, 0.25], ["O", "2b", 0, 0, 0.5], ["O", "8g", 0.0106, 0.7198, -0.0097], ["O", "8g", 0.0508, 0.4352, 0.469], ["O", "8g", 0.053, 0.116, -0.0023], ["O", "8g", 0.1128, 0.252, 0.4912], ["O", "8g", 0.1554, 0.3553, -0.0095], ["O", "8g", 0.1753, 0.7799, 0.0175]], "relaxed_in": "r²SCAN", "starting_structure": "a measured one from the Crystallography Open Database"}, "ground_state": {"method": "r²SCAN", "program": "dft", "energy_above_hull_meV_per_atom": 0, "magnetic_order": "none"}, "notes_on_the_results": {"notes": ["Without the coupling, neither edge is a threefold level that lies clear of the other bands, so no split-off energy is given.", "Spins at the valence edge: the band's two branches lie 3.3 meV apart. The edge is a valley away from the k-points at which time reversal makes them meet, so it has no linear coefficient. Of such points the band comes nearest to the edge at the zone-boundary point k = (0.5, 0, 0.5), 46 meV lower, near which its branches part by 2αk, with α of 0.07 eV Å roughly along [0 1 0] and next to nothing across it.", "Spins at the conduction edge: the band's two branches lie within 1 meV of each other. Near the zone-boundary point k = (0.5, 0.5, 0) they have no splitting that is linear in k, or one with a coefficient under 0.05 eV Å."]}, "run_times": {"this_property": ["r²SCAN+SOC single point with band energies (35 atoms, 24 k-points, with a search for the band edges over many further k-points): 1.7 min on 16 vCPUs (AMD EPYC)."]}}